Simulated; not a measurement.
{"title": "On fluorinated wurtzite ZnO(10-10), with 11.9 F per nm², BFCl₂ hands one Cl to one Zn atom, and leaves with one of the surface's halogen atoms", "sort": "barrier of a ligand exchange", "process": "A model of a step in thermal atomic layer etching. Materials and reagents are varied systematically, so this pair needn't be a known or workable etch.", "equation": "F* + BFCl₂ → Cl* + BF₂Cl", "notation": "A star marks what is bound to the surface. Each gas is the one written molecule, though some would condense or form dimers, as those of Al and Ga do strongly.", "surface": "fluorinated wurtzite ZnO(10-10), with 11.9 F per nm². The reacting atom is one of the top Zn atoms, chosen for its bonds to F. It starts with 4 F and 1 O as neighbours, of which no F is terminal. Only paths that hand the ligand to that atom were searched.", "series": [{"series": "On fluorides and fluorinated surfaces, BFCl₂ hands one Cl to a metal atom, and leaves with one of the surface's halogen atoms", "what_changes": "the surface", "here": "fluorinated wurtzite ZnO(10-10), with 11.9 F per nm²"}, {"series": "On fluorinated wurtzite ZnO(10-10), with 11.9 F per nm², a reagent hands one Cl to one Zn atom, and leaves with one of the surface's halogen atoms", "what_changes": "the reagent", "here": "BFCl₂"}, {"series": "On fluorinated wurtzite ZnO(10-10), with 11.9 F per nm², a compound of B hands one Cl to one Zn atom, and leaves with one of the surface's halogen atoms", "what_changes": "the ligands that stay", "here": "BFCl₂"}], "method": {"slab": "The slab was cut from the bulk crystal, with 4 bilayers, of which the lowest 2 are held. Some of the top layer's O were each exchanged for two F, at places that were sought with the learned potential PET-MAD and ranked in r²SCAN+rVV10. That layer is an oxyfluoride, with about a quarter of the F below the surface. Its back has the same ending, which is held too. For this record DFT relaxed all but the 72 held atoms of the slab's 144 (Zn₆₄O₄₈F₃₂), in a periodic cell of 12.23 by 12.23 Å at 116° (1.34 nm²) that is 30 Å high.", "dft": "Plane-wave PAW DFT, with a cutoff of 570 eV (around which the plane waves fade out), the Γ point alone, Gaussian smearing of 0.02 eV and a dipole correction. Each gas is one molecule in a box, at the same cutoff. Structures were converged on r²SCAN+rVV10's own forces, to 0.03 eV/Å unless a doubt says otherwise, by our optimiser, in which a learned potential only chooses the next point. Each energy is then a single point with a search for lower electronic states, magnetic ones included. The values in HSE06-D3(BJ), rev-vdW-DF2, RPBE and ωB97M-V are such single points on r²SCAN+rVV10's structures, and not those methods' own minima or saddles. RPBE has no dispersion term, so can put a state that dispersion binds, as it does a large adsorbed molecule, far too high.", "search": "Paths were searched with the potential PET-MAD (PET-MAD-S 1.6, learned from r²SCAN without spin), with D3(BJ) added. From 32 choices of reacting atoms it relaxed 212 poses with the bonds half made, tried to climb from 34 of them to saddles, and drove the bonds from 20 other starts, and found 31 paths, repeats included. The choices were of these sorts: B goes to a bridging F of the same Zn atom; B goes to a bridging F that isn't bonded to that Zn atom. 6 of the lowest paths were then tried in DFT. The record gives one that runs downhill from the gas if there is one, and otherwise the lowest, preferring those without side reactions. Each saddle has a negative curvature in DFT, and was followed down on both sides. A lower path, or another reaction altogether, may exist. Where a path's products lie above its saddle, it was ranked mostly by their energy in the potential. The chosen path began with the reagent's centre already on the anion, so DFT also sought the way there, by drawing that bond apart. The potential also searched for deeper bound states, from about 30 starts in which the ligand had already passed. By the potential, none was deep enough for its rise to the products to exceed the path's largest.", "zero_point_terms": "They are harmonic, from the vibrations of 11 atoms at and around the reacting bonds, with all the others held.", "warnings": "The optimiser's points go through the program's interface for dynamics, which can warn of a trajectory's energy whenever the search jumps to an unrelated structure. A real change of electronic state at a given structure shows against its single point, and is then listed as a doubt."}, "known_errors": ["This sort missed our check against the temperatures at which chlorosilanes begin to exchange Cl for F on fluoride powders, which tests only an order. Over 14 cases, the path's highest point over the free reagent in r²SCAN+rVV10 put 16 of 22 like pairs (73%) in the measured order, where the mark was 75% and chance gives 50%. No other reagent or sort of surface was tested. Si(CH₃)₄, which doesn't react, lay above SiCl₄ on 5 of the 5 fluorides that have both values, where the mark was 5 of 6. No single step's measured barrier was found.", "A search with twice the effort and another seed led DFT to a highest saddle or a product over 0.1 eV lower in 8 of 28 repeated cases (by up to 1.19 eV), and to another sort of outcome in 3. On bare oxides alone, it found a lower one in 4 of 7. A finer k-mesh changed 14 cases' energies by 0.003 eV on average (0.4% of their mean size), and by at most 0.01.", "Molecules and crystals passed our check of the changes between like cases, against measured or tabulated enthalpies, which include the vibrations that these energies lack. r²SCAN+rVV10's mean errors, with their shares of the enthalpies' mean size, were 0.17 eV (5%) for 19 sublimations of halides, 0.10 eV (9%) for 13 gaseous dimers and adducts, 0.31 eV (33%) for 9 gas reactions that each exchange two to four F for Cl (half of it from InF₃ alone) and 0.33 eV (35%) for 4 reactions that form gaseous acetylacetonates. In the first two groups its values mostly lie above the enthalpies. On r²SCAN+rVV10's structures the four shares were 4, 8, 50 and 52% in HSE06-D3(BJ); 11, 10, 39 and 46% in rev-vdW-DF2; 43, 42, 41 and 53% in RPBE; 4, 5, 35 and 24% in ωB97M-V.", "Energies are electronic ones, extrapolated to no smearing, with no zero-point, thermal or entropy terms and no spin–orbit coupling. They hold for this slab and coverage, and the slab's size wasn't varied for this case."], "doubts": ["Some of these results are doubtful; see the notes after them."], "reacting_bonds": {"site_and_mechanism": "B goes to a bridging F of the same Zn atom", "bonds_to_form": ["Cl147–Zn131", "B145–F144"], "bonds_to_break": ["B145–Cl147"], "bonds_free_to_break_or_stay": ["F144–Zn131"]}, "outcome": "One saddle was found on the path. The step's largest rise is from the path's end to the products apart.", "values": [{"quantity": "barrier", "definition": "The energy of the saddle less that of the path's start.", "eV": {"r²SCAN+rVV10": 0.09, "HSE06-D3(BJ)": 0.06, "rev-vdW-DF2": 0.02, "RPBE": -0.09, "ωB97M-V": 0.06}, "agreement": "The slab's 4 methods with dispersion span 0.07 eV. RPBE, without dispersion, has the opposite sign to r²SCAN+rVV10.", "zero_point_term_to_add_eV": {"r²SCAN+rVV10": -0.02}}, {"quantity": "saddle's energy from the gas", "definition": "The energy of the saddle less that of the reactants apart. It's negative where the saddle lies below the gas's level.", "eV": {"r²SCAN+rVV10": -1.09, "HSE06-D3(BJ)": -1.03, "rev-vdW-DF2": -0.84, "RPBE": 0.0, "ωB97M-V": -1.02}, "agreement": "The slab's 4 methods with dispersion agree on the sign, and span 0.25 eV, or 23% of r²SCAN+rVV10's value.", "zero_point_term_to_add_eV": {"r²SCAN+rVV10": 0.03}}, {"quantity": "reverse barrier", "definition": "The energy of the saddle less that of the path's end.", "eV": {"r²SCAN+rVV10": 1.17, "HSE06-D3(BJ)": 1.11, "rev-vdW-DF2": 0.99, "RPBE": 0.79, "ωB97M-V": 1.08}, "agreement": "The slab's 4 methods with dispersion span 0.18 eV, or 15% of r²SCAN+rVV10's value.", "zero_point_term_to_add_eV": {"r²SCAN+rVV10": -0.04}}, {"quantity": "largest rise", "definition": "Each method's own largest rise from one state to a later one, between the reactants and the products, among the states that it calculated. In r²SCAN+rVV10 it's from the path's end to the products apart.", "eV": {"r²SCAN+rVV10": 1.08, "HSE06-D3(BJ)": 0.91, "rev-vdW-DF2": 0.72, "RPBE": 0.08, "ωB97M-V": 0.93}, "agreement": "The slab's 4 methods with dispersion span 0.36 eV, or 33% of r²SCAN+rVV10's value.", "zero_point_term_to_add_eV": {"r²SCAN+rVV10": -0.05}}, {"quantity": "adsorption energy", "definition": "The energy of the path's start less that of the reactants apart. It's negative where the gas binds. That state is a chemically bound adduct, with B145–F144 formed. Only places near the reacting sites were searched.", "eV": {"r²SCAN+rVV10": -1.18, "HSE06-D3(BJ)": -1.09, "rev-vdW-DF2": -0.86, "RPBE": 0.08, "ωB97M-V": -1.08}, "agreement": "The slab's 4 methods with dispersion agree on the sign, and span 0.32 eV, or 27% of r²SCAN+rVV10's value. RPBE, without dispersion, has the opposite sign to r²SCAN+rVV10.", "zero_point_term_to_add_eV": {"r²SCAN+rVV10": 0.04}}, {"quantity": "reaction energy", "definition": "The energy of the products apart less that of the reactants apart. It's negative where the step releases energy. The surface after was relaxed from this path's end, and may not be in its lowest form.", "eV": {"r²SCAN+rVV10": -1.17, "HSE06-D3(BJ)": -1.23, "rev-vdW-DF2": -1.11, "RPBE": -0.97, "ωB97M-V": -1.17}, "agreement": "The slab's 4 methods with dispersion agree on the sign, and span 0.12 eV, or 10% of r²SCAN+rVV10's value. RPBE, without dispersion, has the same sign as r²SCAN+rVV10.", "zero_point_term_to_add_eV": {"r²SCAN+rVV10": 0.02}}, {"quantity": "reaction energy before anything leaves", "definition": "The energy of the path's end less that of the reactants apart.", "eV": {"r²SCAN+rVV10": -2.25, "HSE06-D3(BJ)": -2.14, "rev-vdW-DF2": -1.83, "RPBE": -0.79, "ωB97M-V": -2.11}, "agreement": "The slab's 4 methods with dispersion agree on the sign, and span 0.42 eV, or 19% of r²SCAN+rVV10's value. RPBE, without dispersion, has the same sign as r²SCAN+rVV10.", "zero_point_term_to_add_eV": {"r²SCAN+rVV10": 0.07}}, {"quantity": "desorption energy of what leaves", "definition": "The energy of the products apart less that of the path's end. It includes the surface's relaxation afterwards, and no barrier to it was searched for.", "eV": {"r²SCAN+rVV10": 1.08, "HSE06-D3(BJ)": 0.91, "rev-vdW-DF2": 0.72, "RPBE": -0.19, "ωB97M-V": 0.93}, "agreement": "The slab's 4 methods with dispersion agree on the sign, and span 0.36 eV, or 33% of r²SCAN+rVV10's value. RPBE, without dispersion, has the opposite sign to r²SCAN+rVV10.", "zero_point_term_to_add_eV": {"r²SCAN+rVV10": -0.05}}, {"quantity": "reaction energy once the surface has settled", "definition": "The same equation's energy, with the surface after in the lowest form that a separate search found for the ligand on that atom. It was relaxed by DFT, at a cutoff of 570 eV throughout, and no path to it was calculated. This record's doubts don't cover that form.", "eV": {"r²SCAN+rVV10": -1.22, "rev-vdW-DF2": -1.14, "RPBE": -0.93, "HSE06-D3(BJ)": -1.28, "ωB97M-V": -1.22}, "agreement": "The slab's 4 methods with dispersion agree on the sign, and span 0.14 eV, or 11% of r²SCAN+rVV10's value. RPBE, without dispersion, has the same sign as r²SCAN+rVV10."}], "rate_constants": {"about": "log₁₀ of rates in s⁻¹ over one saddle at one site, by harmonic transition-state theory. Each takes its method's energies, and r²SCAN+rVV10's quantum vibrations of the atoms that the zero-point terms cover, with those under 50 cm⁻¹ raised to that. The spread is that of the methods with dispersion. It isn't the whole error, since tunnelling, other paths, anharmonic motion and the other atoms' entropy are left out. None is given where a barrier is too low for the theory, or from a molecule that the method binds by under 3kT. They haven't been checked against measurements, and aren't rates of growth or etching.", "tables": [{"of": "From the path's start over the saddle. The molecule can desorb instead, so this doesn't rank gases by how readily they react. Another stretch of the step rises by more than this barrier, so the whole step can be slower.", "rates": [{"celsius": 150, "log10_per_second": {"r²SCAN+rVV10": 12.0, "HSE06-D3(BJ)": null, "rev-vdW-DF2": null, "RPBE": null, "ωB97M-V": null}}]}, {"of": "Backwards from the path's end over the saddle. The molecule can desorb instead, so this doesn't rank gases by how readily they react.", "rates": [{"celsius": 150, "log10_per_second": {"r²SCAN+rVV10": 0.1, "HSE06-D3(BJ)": 0.8, "rev-vdW-DF2": 2.2, "RPBE": null, "ωB97M-V": 1.1}, "spread_in_decades": 2.1}, {"celsius": 250, "log10_per_second": {"r²SCAN+rVV10": 2.7, "HSE06-D3(BJ)": 3.3, "rev-vdW-DF2": 4.5, "RPBE": null, "ωB97M-V": 3.5}, "spread_in_decades": 1.8}, {"celsius": 350, "log10_per_second": {"r²SCAN+rVV10": 4.5, "HSE06-D3(BJ)": 5.0, "rev-vdW-DF2": 6.0, "RPBE": null, "ωB97M-V": 5.2}, "spread_in_decades": 1.5}]}]}, "notes": ["In the potential, 5 of the 31 paths that were found reached the product with no saddle.", "The bond B145–F144 is already made at the path's start, so the reagent is chemically bound there. Any barrier on the way into that adduct is unknown."], "states": {"about": "All of these are r²SCAN+rVV10's, unless a key names another method. An atom's number is its place in the cell, and a bonded neighbour is any atom within about 1.3 times the sum of the covalent radii, which at a saddle can be a mere contact. Energies count from the surface before the step, with any arriving gas far away. An imaginary wavenumber is from DFT's curvature along a direction that the optimiser's model gave, so its size is a lower limit. Stiff vibrations are the harmonic ones above 1300 cm⁻¹, of the atoms around the reacting bonds alone. A slab's gap and edges are those of the whole thin slab at its k-points, surface states and underside included, so they aren't the material's own. Where a molecule has no bound empty level, its LUMO is a state of its box. The dipole is the whole cell's, and is positive where its positive end is on top.", "in_order": [{"state": "the surface before the step", "is": "a minimum", "lengths_Å": {"F144–Zn131": 1.94}, "bonded_neighbours_Å": {"Zn131": "F139 1.92, F144 1.94, F122 2.08, F107 2.23, O117 2.01", "F144": "Zn131 1.94, Zn133 1.94"}, "bader_charges_e": {"Zn131": 1.46, "F144": -0.74}, "gap_eV": {"r²SCAN+rVV10": 1.79, "HSE06-D3(BJ)": 3.08}, "band_edges_from_the_vacuum_eV": {"r²SCAN+rVV10": {"highest_filled": -7.93, "lowest_empty": -6.14}, "HSE06-D3(BJ)": {"highest_filled": -8.88, "lowest_empty": -5.8}}, "dipole_e_Å": -0.04}, {"state": "the arriving gas", "is": "a molecule of BCl₂F", "lengths_Å": {"B145–Cl147": 1.74}, "stiff_vibrations_per_cm": [1323], "bonded_neighbours_Å": {"B145": "F146 1.31, Cl147 1.74, Cl148 1.74", "Cl147": "B145 1.74"}, "bader_charges_e": {"B145": 2.27, "Cl147": -0.72}, "homo_lumo_gap_eV": {"r²SCAN+rVV10": 6.59, "HSE06-D3(BJ)": 7.53}}, {"state": "the path's start", "is": "a minimum", "energy_eV": -1.18, "lengths_Å": {"Cl147–Zn131": 2.46, "B145–F144": 1.4, "B145–Cl147": 1.94, "F144–Zn131": 2.19}, "bonded_neighbours_Å": {"Zn131": "F139 1.94, F122 2.11, F107 2.12, F144 2.19, O117 2.01, Cl147 2.46", "F144": "B145 1.40, Zn131 2.19", "B145": "F146 1.32, F144 1.40, Cl148 1.90, Cl147 1.94", "Cl147": "B145 1.94, Zn131 2.46"}, "bader_charges_e": {"Zn131": 1.43, "F144": -0.85, "B145": 2.33, "Cl147": -0.65, "sum over the atoms from the gas": 0.2}, "gap_eV": {"r²SCAN+rVV10": 1.8, "HSE06-D3(BJ)": 3.08}, "dipole_e_Å": -0.14, "other_bonds_since_the_reactants": "Zn133–Cl148 formed, and Zn133–F144 parted"}, {"state": "the saddle", "is": "a saddle", "energy_eV": -1.09, "lengths_Å": {"Cl147–Zn131": 2.41, "B145–F144": 1.37, "B145–Cl147": 2.11, "F144–Zn131": 2.43}, "angles_deg": {"B145–Cl147–Zn131": 85, "F144–Zn131–Cl147": 68, "Cl147–B145–F144": 100, "Zn131–F144–B145": 105}, "imaginary_wavenumber_per_cm": 66, "stiff_vibrations_per_cm": [1333], "bonded_neighbours_Å": {"Zn131": "F139 1.93, F122 2.08, F107 2.15, O117 2.01, Cl147 2.41", "F144": "B145 1.37", "B145": "F146 1.32, F144 1.37, Cl148 1.85, Cl147 2.11", "Cl147": "B145 2.11, Zn131 2.41"}, "bader_charges_e": {"Zn131": 1.42, "F144": -0.86, "B145": 2.33, "Cl147": -0.6}, "gap_eV": {"r²SCAN+rVV10": 1.79, "HSE06-D3(BJ)": 3.07}, "dipole_e_Å": -0.09, "other_bonds_since_the_reactants": "Zn133–Cl148 formed, and Zn133–F144 parted"}, {"state": "the path's end", "is": "a minimum", "energy_eV": -2.25, "lengths_Å": {"Cl147–Zn131": 2.29, "B145–F144": 1.41, "B145–Cl147": 4.62, "F144–Zn131": 3.86}, "stiff_vibrations_per_cm": [1309], "bonded_neighbours_Å": {"Zn131": "F139 1.94, F122 2.06, F107 2.22, O117 2.02, Cl147 2.29", "F144": "B145 1.41, Zn132 2.25", "B145": "F146 1.32, F144 1.41, F142 1.43, Cl148 1.93", "Cl147": "Zn133 2.27, Zn131 2.29"}, "bader_charges_e": {"Zn131": 1.39, "F144": -0.85, "B145": 2.44, "Cl147": -0.57}, "gap_eV": {"r²SCAN+rVV10": 1.78, "HSE06-D3(BJ)": 3.03}, "dipole_e_Å": -0.22, "other_bonds_since_the_reactants": "Zn132–F144, Zn133–Cl147, Zn135–Cl148 and F142–B145 formed, and Zn133–F144 and Zn135–F142 parted"}, {"state": "the surface after the step", "is": "a minimum", "lengths_Å": {"Cl147–Zn131": 2.29}, "bonded_neighbours_Å": {"Zn131": "F139 1.94, F122 2.08, F107 2.19, O117 2.02, Cl147 2.29", "Cl147": "Zn133 2.28, Zn131 2.29"}, "bader_charges_e": {"Zn131": 1.39, "Cl147": -0.58}, "gap_eV": {"r²SCAN+rVV10": 1.79, "HSE06-D3(BJ)": 3.07}, "band_edges_from_the_vacuum_eV": {"r²SCAN+rVV10": {"highest_filled": -7.9, "lowest_empty": -6.11}, "HSE06-D3(BJ)": {"highest_filled": -8.85, "lowest_empty": -5.78}}, "dipole_e_Å": -0.02, "other_bonds_since_the_reactants": "Zn133–Cl147 formed"}, {"state": "the leaving gas", "is": "a molecule of BClF₂", "lengths_Å": {"B145–F144": 1.31}, "stiff_vibrations_per_cm": [1434], "bonded_neighbours_Å": {"F144": "B145 1.31", "B145": "F144 1.31, F146 1.31, Cl148 1.74"}, "bader_charges_e": {"F144": -0.84, "B145": 2.4}, "homo_lumo_gap_eV": {"r²SCAN+rVV10": 7.86, "HSE06-D3(BJ)": 8.82}}]}, "structures": {"about": "Positions in Å of the reacting groups and the atoms that hold them, with the vacuum along +z. The minima and saddles are r²SCAN+rVV10's. The slab is periodic in its plane, so two bonded atoms may be printed a cell apart.", "the path's start": "F107 -1.10 4.92 15.78; O117 0.67 7.15 16.43; F122 1.76 4.51 16.79; Zn131 0.04 5.54 17.45; Zn132 4.60 2.84 17.48; Zn133 2.01 8.02 17.69; Zn135 6.34 5.20 17.66; F139 -1.07 4.11 18.15; F142 5.40 3.97 18.82; F144 1.18 5.26 19.30; B145 0.71 6.28 20.13; F146 0.46 5.93 21.39; Cl147 -0.89 6.94 19.25; Cl148 1.97 7.70 20.03", "the saddle": "F107 -1.10 4.85 15.81; O117 0.67 7.12 16.35; F122 1.78 4.51 16.79; Zn131 0.09 5.54 17.45; Zn132 4.59 2.84 17.48; Zn133 1.98 7.96 17.73; Zn135 6.35 5.18 17.66; F139 -1.03 4.17 18.22; F142 5.39 3.97 18.83; F144 1.45 5.00 19.40; B145 1.34 6.09 20.21; F146 0.92 5.89 21.45; Cl147 -0.19 7.16 19.22; Cl148 2.78 7.24 20.03", "the path's end": "F107 -1.13 4.80 15.82; O117 0.64 7.11 16.27; F122 1.75 4.52 16.76; Zn131 0.13 5.58 17.47; Zn132 4.52 2.76 17.34; Zn133 1.96 7.94 17.70; Zn135 6.38 5.33 17.70; F139 -1.01 4.21 18.24; F142 5.39 3.04 19.25; F144 3.37 3.98 18.83; B145 4.41 3.93 19.79; F146 4.02 3.64 21.02; Cl147 0.81 6.80 19.29; Cl148 5.26 5.65 19.70"}, "notes_on_the_results": {"doubts": ["One of the potential's lowest adsorbed complexes reacted as DFT relaxed it, by this step or another, so there may be a way with no barrier.", "The scan of the way into the adduct rose to about the highest given state's energy or above, and the way in from beyond its end wasn't calculated. So a higher saddle further out isn't ruled out."]}, "run_times": ["search for a molecule's low forms with the learned potential OrbMol-v2, 2 runs (4 atoms): 11 to 12 s each on 8 vCPUs (AMD EPYC).", "search for the step's paths with the learned potential PET-MAD and D3(BJ) (148 atoms): 5,200 s on 16 vCPUs (AMD EPYC).", "r²SCAN+rVV10 relaxation, with the learned potential PET-MAD choosing the steps, 10 runs (144 to 148 atoms): 44 to 382 s each on 16 vCPUs (AMD EPYC, Intel Xeon).", "r²SCAN+rVV10 single point, with a search for lower electronic states, 13 runs (144 to 148 atoms): 71 to 234 s each on 16 vCPUs (AMD EPYC, AMD EPYC 9755, Intel Xeon, Intel Xeon 6975P-C).", "r²SCAN+rVV10 relaxation of a molecule in the DFT code, with the learned potential PET-MAD choosing the steps, 3 runs (4 atoms): 17 to 19 s each on 8 vCPUs (AMD EPYC).", "r²SCAN+rVV10 single point of a molecule in the DFT code, with a search for lower electronic states, 5 runs (4 atoms): 22 to 51 s each on 8 vCPUs (AMD EPYC, Intel Xeon).", "r²SCAN+rVV10 search for saddles and their ends in the DFT code, with the learned potential PET-MAD choosing the steps, 2 runs (148 atoms): 1,405 to 4,271 s each on 16 vCPUs (Intel Xeon).", "rev-vdW-DF2 single point of a molecule in the DFT code, with a search for lower electronic states, 4 runs (4 atoms): 18 to 38 s each on 8 vCPUs (AMD EPYC, Intel Xeon).", "RPBE single point of a molecule in the DFT code, with a search for lower electronic states, 4 runs (4 atoms): 12 to 18 s each on 8 vCPUs (AMD EPYC, AMD EPYC 9755, Intel Xeon).", "HSE06-D3(BJ) single point of a molecule in the DFT code, with a search for lower electronic states, 4 runs (4 atoms): 21 to 87 s each on 8 vCPUs (AMD EPYC, Intel Xeon).", "ωB97M-V single point of a molecule in the DFT code, with a search for lower electronic states, 4 runs (4 atoms): 76 to 199 s each on 8 vCPUs (AMD EPYC, Intel Xeon).", "rev-vdW-DF2 single point, with a search for lower electronic states, 3 runs (144 atoms): 48 to 76 s each on 16 vCPUs (AMD EPYC).", "RPBE single point, with a search for lower electronic states, 3 runs (144 atoms): 33 to 54 s each on 16 vCPUs (AMD EPYC).", "HSE06-D3(BJ) single point, with a search for lower electronic states, 2 runs (144 atoms): 15 to 17 s each on one H100.", "ωB97M-V single point, with a search for lower electronic states (144 atoms): 29 s on one H100.", "rev-vdW-DF2 single points on 4 structures in the DFT code, with a search for lower electronic states (148 atoms): 542 s on 16 vCPUs (Intel Xeon).", "RPBE single points on 4 structures in the DFT code, with a search for lower electronic states (148 atoms): 275 s on 16 vCPUs (Intel Xeon).", "HSE06-D3(BJ) single points on 4 structures in the DFT code, with a search for lower electronic states (148 atoms): 76 s on one H100.", "ωB97M-V single points on 4 structures in the DFT code, with a search for lower electronic states (148 atoms): 129 s on one H100.", "r²SCAN+rVV10 force constants by finite differences in the DFT code, 5 runs (144 to 148 atoms): 458 to 2,669 s each on 16 vCPUs (AMD EPYC, Intel Xeon, Intel Xeon 6975P-C).", "r²SCAN+rVV10 force constants by finite differences in the DFT code, 2 runs (4 atoms): 72 to 116 s each on 8 vCPUs (AMD EPYC, Intel Xeon).", "search for bound states with the learned potential PET-MAD and D3(BJ) (148 atoms): 573 s on 16 vCPUs (AMD EPYC).", "HSE06-D3(BJ) single point, with a search for lower electronic states (144 atoms): 15 s on one H200.", "ωB97M-V single point, with a search for lower electronic states, 2 runs (144 atoms): 29 to 31 s each on one H200.", "search for low forms with the learned potential PET-MAD and D3(BJ) (144 atoms): 975 s on 16 vCPUs (AMD EPYC).", "r²SCAN+rVV10 relaxation of a molecule in the DFT code, with the learned potential OrbMol-v2 choosing the steps, 2 runs (4 atoms): 22 to 43 s each on 16 vCPUs (AMD EPYC, Intel Xeon)."]}